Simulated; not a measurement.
{"formula": "NH5VSe2O7", "space_group": "P2_1/m", "property": "magnetic ordering temperature, exchange couplings and magnons", "method": {"name": "r²SCAN+U (U = 1 eV on V) fit to collinear orders' energies, with a classical Monte Carlo", "program": "The DFT code and UppASD 6.0.2", "known_error": "On oxides and fluorides with a U it was mostly too low, and came within a quarter of the measured ordering temperature for 7 of 9 in our first test but only 1 of 11 in a second, where it gave 0.1 to 2 times the measured one, and it was far too high for a ferromagnetic iodide."}, "notes": ["These values belong to the calculated collinear order, which may well not be the real one, and another order would have others.", "The couplings are from the energies of collinear orders, with the relaxed crystal held. 11 runs were made, in cells of up to 64 atoms. The k-meshes have 16 to 36 points.", "The model leaves out anisotropy, which can hold a collinear order against a small gain.", "The Curie–Weiss temperature is much rougher than an ordering temperature, and can have the wrong sign where couplings compete.", "A coupling's neighbours are the number of such pairs that an atom of its first site has, on average.", "With the same couplings, quantum spins S would have mean-field and Curie–Weiss temperatures (S + 1)/S times as large as these classical ones.", "With a U the couplings and magnons may still be too strong. Classical spins order too low, which can hide that in the temperature.", "The remaining notes are on the crystal's structure and ground state.", "r²SCAN+U can choose the wrong magnetic order, or give one to a crystal that really has none.", "A U can give moments to a compound with one d electron that really has none, as it does the metal SrVO₃, and VO₂, whose ions really pair."], "values": {"neel_temperature_K": null, "mean_field_temperature_K": null, "curie_weiss_temperature_K": -7.7, "model_keeps_the_order": false, "magnon_bandwidth_meV": null, "mean_spins_with_what_they_induce_μB": {"V": 1.0}, "chief_couplings": [{"pair": "V–V", "distance_Å": 4.01, "neighbours": 2, "spins": "parallel", "J_meV": 0.24}, {"pair": "V–V", "distance_Å": 5.33, "neighbours": 2, "spins": "opposed", "J_meV": -1.22}, {"pair": "V–V", "distance_Å": 6.36, "neighbours": 2, "spins": "opposed", "J_meV": 0.01}, {"pair": "V–V", "distance_Å": 7.91, "neighbours": 2, "spins": "parallel", "J_meV": -0.02}]}, "structure": {"cell": {"a": 4.008, "b": 10.526, "c": 7.909, "beta": 97.97}, "sites": [["N", "2e", 0.3563, 0.25, 0.9838], ["H", "2a", 0, 0, 0], ["H", "2e", 0.1894, 0.25, 0.8735], ["H", "2e", 0.2274, 0.25, 0.0869], ["H", "4f", 0.5049, 0.17, 0.9824], ["V", "2e", 0.9255, 0.25, 0.4553], ["Se", "4f", 0.207, 0.508, 0.3085], ["O", "2e", 0.5222, 0.25, 0.4635], ["O", "4f", 0.0414, 0.6244, 0.7285], ["O", "4f", 0.0728, 0.1174, 0.6319], ["O", "4f", 0.2094, 0.5517, 0.1006]], "relaxed_in": "r²SCAN+U (U = 1 eV on V)", "starting_structure": "a measured one from the Crystallography Open Database"}, "ground_state": {"method": "r²SCAN+U", "program": "dft", "energy_above_hull_meV_per_atom": 60, "magnetic_order": "antiferromagnetic"}, "notes_on_the_results": {"notes": ["They are fitted to E = −Σ J e·e over pairs of unit vectors, so a positive J favours parallel spins. There are 4 couplings, out to 7.9 Å, which take in those of longer bonds. The fit has no separate term for one bond within that reach. The fit misses the energies by 0.00 meV per spin, where those energies span 3.0 meV per spin.", "All of one atom's couplings add up to: V +2.87 meV. In such a sum each counts as positive where it favours this order. In the model, parallel spins lie 2.4 meV per spin above this order, with the structure held.", "Cooled in UppASD, the model ends in another collinear order, 0.03 meV per spin below this order. That gain is 2.3% of the cooled state's energy. In that state the V–V pairs at 7.91 Å that are parallel in this order have a mean cosine of −1.00.", "In a classical Monte Carlo (UppASD) the cooled state orders at 4.9 K, against 11 K in mean field. Since that state isn't the collinear order that was calculated, neither of its temperatures is given as a value."]}, "run_times": {"this_property": ["r²SCAN+U single point, 11 runs (spin-polarised): from 13 s (32 atoms, 36 k-points) to 25 s (64 atoms, 20 k-points) on 16 vCPUs (AMD EPYC), summing to 3.5 min.", "UppASD, classical Heisenberg Monte Carlo temperature scan with the model's ground state (2 spins and 8 couplings per cell, supercells of some thousands of spins): 36 s on 16 vCPUs (AMD EPYC).", "Together these used 66 vCPU-minutes."]}}